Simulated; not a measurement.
{"title": "The residual resistivity of Al3Ti (D022) with C between the sites, 6.2 for each 100 of all its sites", "composition, at.%": {"Ti": 23.5, "Al": 70.6, "C": 5.9}, "the perfect crystal": "Al3Ti (D022), I4/mmm (139)", "series": ["The residual resistivity of Al3Ti (D022) with C between the sites", "The residual resistivity of Al3Ti (D022) with defects, about 6 for each 100 of all the crystal's sites", "The residual resistivity of conductors with C between the sites, about 6 for each 100 of all the crystal's sites"], "method": "The Kubo–Greenwood formula, summed by our own script on the levels and velocities of plane-wave PAW DFT in VASP 6.6.1, in r²SCAN, PBEsol and LDA, all on structures that PBEsol relaxed at 520 eV on 2×2×2 k-points. Each method has one self-consistent run on each cell, on 8 other inequivalent k-points, at 400 eV, with a Gaussian smearing of 0.1 eV and the PBE PAW datasets C, Al and Ti_pv. The runs have no spin, and no moments were tried. A periodic cell conducts perfectly by itself, so each one's conductivity, as a mean over directions, was summed with an added scattering rate η of 0.1 to 0.5 eV (a Lorentzian's half width), and fitted to 1/(ρ + aη) + cη. The result is the cells' mean ρ, and the extrapolation is our own. The atoms are at rest, so it leaves out phonons, as well as grain boundaries, surfaces, spin–orbit coupling and localisation beyond the cell.", "structures found by": "Three supercells of different shapes each had 48 Ti and 144 Al sites. In each, 12 C atoms were put at random, but at least 2.45 Å apart, on images of one place. That place is the lowest that the learned potential PET-MAD found for a lone one, by relaxing it from 7 holes and points between neighbours. Each cell was shaken and relaxed on PET-MAD, and PBEsol then relaxed its atoms and its cell. The disorder is frozen in, and wasn't annealed. We didn't calculate whether the crystal would hold so much, or would hold it in this form, so a real film may instead have other defects, clusters or a second phase.", "our tests": "We compared about 680 of our results with about 3 defects for each 100 sites, in PBEsol, with the dilute limit by another method and program, which they needn't match exactly. In hosts with ample carriers, about 530 defects with no spin gave a median of 0.99 times that limit, with four fifths between 0.78 and 1.22 times, and all between 0.3 and 2.5. Another 70 weak scatterers, whose limit is under 5 µΩ·cm, gave 0.8 to 2.3 times, and 34 that were run with spin 0.2 to 1.9. In semimetals and other hosts with few carriers, 46 gave 0.1 to 3.3 times. That leaves out the cases that we call unresolved and ten whose guests lay in another place, and no larger amount was compared. The functionals share these errors, so their spread is no bound on them.", "lab check": "This method narrowly passed its lab check on crystals. r²SCAN (or PBEsol, for three with moments) was off by a factor of 1.32 on average, where our limit for passing is 1.35, against the measured residual resistivities of 21 crystals with 2 to 26% of vacancies or solutes. It gave 0.6 to 1.3 times the measured value, but 3.5 times for one nitride whose perfect crystal is unstable. It put in the right order all ten pairs that differ only in amount, and whose measured values differ by over 20%. None had interstitials or exchanged atoms, and none was of NiAl, TiN, Ru, Mo, Rh or Ir.", "doubts": ["Some of these results are doubtful; see the notes after them."], "results": {"r²SCAN": {"the residual resistivity, in µΩ·cm": 55.7, "the same from each cell alone, µΩ·cm": [60.8, 47.8, 58.5], "the same from η of 0.2 to 0.6 eV, µΩ·cm": 72.6, "the same for the perfect crystal, which should give zero, µΩ·cm": 2.1, "states at the Fermi level, per eV and atom": 0.31, "the perfect crystal's states there": 0.4}, "PBEsol": {"the residual resistivity, in µΩ·cm": 60.2, "the same from each cell alone, µΩ·cm": [63.4, 52.6, 64.6], "the same from η of 0.2 to 0.6 eV, µΩ·cm": 78.6, "the same for the perfect crystal, which should give zero, µΩ·cm": 2.6, "states at the Fermi level, per eV and atom": 0.34, "the perfect crystal's states there": 0.42}, "LDA": {"the residual resistivity, in µΩ·cm": 60.7, "the same from each cell alone, µΩ·cm": [63.6, 53.1, 65.3], "the same from η of 0.2 to 0.6 eV, µΩ·cm": 79.3, "the same for the perfect crystal, which should give zero, µΩ·cm": 2.7, "states at the Fermi level, per eV and atom": 0.35, "the perfect crystal's states there": 0.43}}, "the methods' range, as % of their mean": 8, "the resistivity over the number of defects for each 100 of all the sites, µΩ·cm": {"r²SCAN": 8.9, "PBEsol": 9.6, "LDA": 9.7}, "each element's rough share of the states at the Fermi level within the atoms' spheres, in r²SCAN, %": {"Ti": 88, "Al": 11, "C": 1}, "the relaxed cells, in PBEsol": {"density, g/cm³": 3.43, "the perfect crystal's density, g/cm³": 3.43, "swelling over the perfect crystal with as many sites, % by volume (unsure by 0.5 points or more)": 2.4, "a guest's mean number of host atoms within 1.25 times its distance from the second nearest": {"Al": 4.0, "Ti": 2.0}, "the largest principal strain of any cell against the perfect crystal, at equal volumes, % (unsure by up to 2 points)": 1.5, "rms move of the atoms from their sites, Å": 0.07, "shortest and typical distance from an atom of the first element to the nearest of the second, Å": {"C–C": [2.82, 3.79], "C–Ti": [1.98, 2.02], "C–Al": [1.95, 1.99], "Ti–Ti": [3.65, 3.79], "Ti–Al": [2.63, 2.69], "Al–Al": [2.66, 2.73]}}, "the first cell": {"vectors, Å": [[-7.728, 7.766, -8.498], [3.861, 11.651, 8.503], [11.596, 3.879, -8.504]], "atoms, Å": [["C", 0.0, 9.71, -4.28], ["C", 3.88, 17.47, -4.2], ["C", 0.08, 5.75, -0.01], ["C", 3.86, 5.82, -8.5], ["C", -0.04, 13.56, -8.5], ["C", 5.82, 15.48, -8.51], ["C", 0.01, 9.81, 0.05], ["C", 1.97, 3.89, -4.25], ["C", 1.84, 11.7, 4.27], ["C", 3.88, 9.64, 4.25], ["C", 9.64, 7.67, -8.5], ["C", 3.8, 17.5, -8.54], ["Al", 3.86, 11.66, -12.76], ["Al", 3.9, 13.54, -14.85], ["Al", -5.79, 7.74, -6.37], ["Al", -1.98, 9.66, -8.49], ["Al", -1.95, 11.59, -10.63], ["Al", -0.01, 9.68, -10.62], ["Al", -3.89, 7.74, -4.25], ["Al", -3.88, 9.67, -6.37], ["Al", -1.97, 7.74, -6.37], ["Al", 9.63, 9.7, -8.49], ["Al", -1.98, 7.76, -2.13], ["Al", 0.03, 5.85, -2.13], ["Al", -0.02, 7.72, -4.24], ["Al", -0.01, 9.69, -6.4], ["Al", 1.97, 7.81, -6.37], ["Al", 1.95, 9.7, -8.5], ["Al", 1.92, 11.6, -10.65], ["Al", 3.87, 9.74, -10.64], ["Al", 3.85, 15.47, -12.76], ["Al", 11.62, 9.67, -6.35], ["Al", -5.76, 11.59, -6.35], ["Al", 2.07, 5.83, 0.0], ["Al", 2.02, 7.8, -2.12], ["Al", 3.91, 5.85, -2.12], ["Al", 3.94, 7.79, -4.24], ["Al", 3.9, 9.74, -6.36], ["Al", 5.81, 7.8, -6.35], ["Al", 5.81, 9.79, -8.5], ["Al", 5.79, 11.66, -10.63], ["Al", 7.69, 9.73, -10.63], ["Al", -3.88, 11.68, -4.24], ["Al", -3.86, 13.57, -6.37], ["Al", -1.99, 11.61, -6.37], ["Al", 5.69, 5.81, 0.01], ["Al", 5.8, 7.81, -2.13], ["Al", 7.7, 5.8, -2.16], ["Al", 7.71, 7.77, -4.26], ["Al", 7.7, 9.72, -6.36], ["Al", 9.63, 7.7, -6.35], ["Al", 1.96, 13.53, -8.51], ["Al", 9.62, 7.75, -2.18], ["Al", 3.82, 13.55, -10.66], ["Al", 9.61, 13.59, -8.52], ["Al", -1.95, 11.71, -2.13], ["Al", 0.01, 9.74, -2.12], ["Al", 0.01, 11.71, -4.23], ["Al", -0.01, 13.55, -6.35], ["Al", 1.97, 11.61, -6.36], ["Al", 11.55, 11.6, -4.25], ["Al", -0.04, 9.69, 2.15], ["Al", 1.93, 7.74, 2.14], ["Al", 2.01, 9.74, 0.0], ["Al", 1.98, 11.71, -2.11], ["Al", 3.91, 9.75, -2.1], ["Al", 3.9, 11.7, -4.24], ["Al", 3.84, 13.55, -6.35], ["Al", 5.81, 11.67, -6.37], ["Al", 5.83, 13.48, -8.5], ["Al", 5.8, 15.51, -10.66], ["Al", 7.74, 13.58, -10.63], ["Al", 5.84, 17.52, -8.49], ["Al", 13.5, 11.65, -2.13], ["Al", -3.85, 13.62, -2.14], ["Al", -3.85, 15.41, -4.26], ["Al", 3.88, 9.69, 2.11], ["Al", -1.9, 15.53, -6.37], ["Al", 5.79, 9.75, 0.0], ["Al", 5.8, 11.68, -2.13], ["Al", 7.72, 9.73, -2.15], ["Al", 7.74, 11.65, -4.26], ["Al", 7.79, 13.58, -6.37], ["Al", 9.64, 11.62, -6.36], ["Al", 0.01, 15.48, -4.24], ["Al", 7.72, 9.73, 2.11], ["Al", 1.89, 15.51, -6.36], ["Al", 9.55, 9.76, -0.01], ["Al", 9.62, 11.68, -2.16], ["Al", 11.55, 9.7, -2.19], ["Al", -1.94, 13.69, 0.0], ["Al", -1.89, 15.52, -2.11], ["Al", 0.01, 13.62, -2.13], ["Al", 11.45, 15.59, -4.26], ["Al", -0.03, 13.69, 2.14], ["Al", 1.9, 11.73, 2.12], ["Al", 1.97, 13.66, 0.01], ["Al", 1.93, 15.52, -2.11], ["Al", 3.88, 13.61, -2.12], ["Al", 3.86, 15.46, -4.26], ["Al", 3.84, 17.49, -6.37], ["Al", 5.85, 15.5, -6.36], ["Al", 5.81, 21.37, -8.5], ["Al", 13.48, 15.53, -2.11], ["Al", -3.85, 17.45, -2.1], ["Al", 3.87, 11.66, 4.24], ["Al", 3.86, 13.61, 2.11], ["Al", 5.82, 11.66, 2.11], ["Al", 5.76, 13.56, 0.0], ["Al", 5.82, 15.49, -2.13], ["Al", 7.72, 13.58, -2.14], ["Al", 7.78, 15.5, -4.25], ["Al", 7.78, 17.52, -6.37], ["Al", 9.66, 15.59, -6.36], ["Al", -1.92, 17.47, 0.0], ["Al", -1.88, 19.39, -2.1], ["Al", 0.02, 17.46, -2.1], ["Al", 0.03, 19.44, -4.24], ["Al", 7.72, 13.56, 2.12], ["Al", 9.63, 11.7, 2.13], ["Al", 9.64, 13.59, -0.01], ["Al", 9.65, 15.49, -2.14], ["Al", 11.55, 13.56, -2.13], ["Al", 3.87, 19.49, -4.25], ["Al", 11.59, 13.61, 2.13], ["Al", 5.83, 19.47, -6.38], ["Al", 7.67, 7.82, -12.75], ["Al", -3.87, 5.82, -6.36], ["Al", 1.94, 15.57, 2.14], ["Al", 1.94, 17.48, 0.02], ["Al", 1.92, 19.41, -2.1], ["Al", 3.87, 17.48, -2.08], ["Al", 9.61, 5.68, -8.5], ["Al", -1.97, 3.86, -2.13], ["Al", 0.04, 1.89, -2.13], ["Al", -0.03, 3.91, -4.24], ["Al", 0.0, 5.88, -6.38], ["Al", 5.79, 15.52, 2.12], ["Al", 1.87, 5.86, -8.5], ["Al", 1.96, 7.83, -10.63], ["Al", 7.74, 17.49, -2.15], ["Al", 7.73, 19.48, -4.26], ["Al", 7.73, 21.39, -6.39], ["Al", 9.64, 19.46, -6.37], ["Al", -5.75, 9.61, -8.48], ["Al", 1.99, 3.83, -2.12], ["Al", -3.84, 9.65, -10.61], ["Al", 3.97, 3.86, -4.26], ["Al", 3.9, 5.86, -6.35], ["Al", 5.8, 3.83, -6.36], ["Al", 5.85, 5.77, -8.49], ["Al", 5.78, 7.82, -10.65], ["Al", 11.5, 17.5, -2.13], ["Al", -0.01, 11.62, -12.75], ["Al", 7.67, 5.78, -6.35], ["Al", 9.65, 3.88, -6.38], ["Ti", 3.86, 11.63, 8.45], ["Ti", 1.94, 21.34, -4.24], ["Ti", -3.85, 7.72, -8.49], ["Ti", -1.93, 5.81, -4.18], ["Ti", 0.0, 7.79, -8.5], ["Ti", 1.94, 9.72, -12.76], ["Ti", 0.08, 3.75, -0.02], ["Ti", 1.97, 5.92, -4.24], ["Ti", 3.92, 7.85, -8.5], ["Ti", 5.78, 9.73, -12.76], ["Ti", -3.88, 11.6, -8.52], ["Ti", 5.8, 5.82, -4.24], ["Ti", 7.61, 7.76, -8.49], ["Ti", 9.62, 5.81, -4.26], ["Ti", -2.01, 9.71, -4.23], ["Ti", -0.03, 11.54, -8.47], ["Ti", 0.02, 7.78, -0.02], ["Ti", 2.02, 9.71, -4.22], ["Ti", 3.85, 11.64, -8.5], ["Ti", 5.82, 13.58, -12.72], ["Ti", 5.76, 17.44, -12.73], ["Ti", 3.89, 7.8, 0.03], ["Ti", 5.8, 9.74, -4.24], ["Ti", 7.77, 11.64, -8.5], ["Ti", 7.71, 7.82, -0.02], ["Ti", 9.66, 9.67, -4.29], ["Ti", -1.92, 13.57, -4.28], ["Ti", -0.01, 11.81, 0.02], ["Ti", 1.94, 13.58, -4.27], ["Ti", 3.79, 15.48, -8.49], ["Ti", 1.84, 9.65, 4.21], ["Ti", 3.85, 11.67, 0.06], ["Ti", 5.82, 13.61, -4.28], ["Ti", 7.83, 15.55, -8.5], ["Ti", -1.82, 17.46, -4.24], ["Ti", 7.71, 11.68, -0.01], ["Ti", 9.68, 13.57, -4.28], ["Ti", 11.58, 11.74, 0.01], ["Ti", 0.02, 15.55, 0.01], ["Ti", 1.85, 17.47, -4.26], ["Ti", 1.91, 13.71, 4.29], ["Ti", 3.89, 15.55, 0.01], ["Ti", 5.89, 17.47, -4.26], ["Ti", 7.72, 19.44, -8.53], ["Ti", 5.79, 13.52, 4.25], ["Ti", 7.69, 15.45, 0.03], ["Ti", 9.61, 17.52, -4.23], ["Ti", 11.57, 15.48, -0.03]]}, "notes_on_the_results": {"doubts": ["In r²SCAN, PBEsol and LDA a higher range of η moves the value by over 20%."]}, "run_times": ["relaxations with the learned potential PET-MAD, and not DFT, 5 runs (57 to 204 atoms): 29 to 50 s each on 4 vCPUs (AMD EPYC, Intel Xeon).", "PBEsol relaxation, in VASP, 4 runs (192 to 204 atoms): 776 to 1,899 s each on 32 vCPUs (AMD EPYC).", "r²SCAN single point with optical matrix elements, in VASP, 6 runs (192 to 204 atoms): 1,180 to 4,695 s each on 32 vCPUs (AMD EPYC, Intel Xeon).", "PBEsol single point with optical matrix elements, in VASP, 6 runs (192 to 204 atoms): 611 to 1,714 s each on 32 vCPUs (AMD EPYC, Intel Xeon).", "LDA single point with optical matrix elements, in VASP, 6 runs (192 to 204 atoms): 654 to 2,331 s each on 32 vCPUs (AMD EPYC, Intel Xeon)."]}